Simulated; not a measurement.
{"formula": "Ca5(BO3)3F", "space_group": "Cm", "property": "point defect", "of": {"defect": "F on O's site", "site": ["O", "4b", 0.4321, 0.2282, 0.2368]}, "method": {"name": "r²SCAN supercell at one k-point, searched from several starting structures in PBEsol, corrected for its size, and set against HSE06's band edges", "program": "VASP 6.6.1, with our DFT code for the band edges and the permittivity, and pydefect 0.10.1 for the correction"}, "notes": ["Only the nearest neighbours are listed, so longer bonds may be left out.", "The remaining notes are on the crystal's structure and ground state.", "The gap in r²SCAN is typically 20 to 30% too narrow, by our tests."], "caution": "Some of these results are doubtful; see the notes after them.", "values": {"stable_charges": null, "transition_levels": null, "formation_energy_with_fermi_level_at_valence_band_top_eV": null, "formation_energy_with_fermi_level_in_mid_gap_eV": null}, "structure": {"cell": {"a": 8.122, "b": 16.041, "c": 3.534, "beta": 100.77}, "sites": [["Ca", "2a", 0, 0, 0], ["Ca", "4b", 0.112, 0.3824, 0.2933], ["Ca", "4b", 0.235, 0.1783, 0.6357], ["B", "2a", 0.3542, 0, 0.6758], ["B", "4b", 0.4194, 0.304, 0.0495], ["O", "2a", 0.1822, 0, 0.5869], ["O", "4b", 0.0569, 0.1453, 0.06], ["O", "4b", 0.2639, 0.3272, 0.8476], ["O", "4b", 0.4321, 0.2282, 0.2368], ["O", "4b", 0.4413, 0.0742, 0.7212], ["F", "2a", 0.7952, 0, 0.3928]], "relaxed_in": "r²SCAN", "starting_structure": "a measured one from the Crystallography Open Database"}, "ground_state": {"method": "r²SCAN", "program": "our DFT code", "energy_above_hull_meV_per_atom": 4, "magnetic_order": "none"}, "notes_on_the_results": {"notes": ["Charges from +1 to −1 were calculated, in a supercell of 72 atoms whose images lie 9.7 Å apart. There, at one mean-value k-point, away from Γ, VASP relaxed twelve defect structures with PBEsol, and then, with r²SCAN, the best at each charge that the defect held. A relaxation stops, often at its first step in the second functional, once it is predicted to gain under 4 meV more in the first or 8 meV in the second, and that gain is counted. One that runs out of steps may have up to 50 meV left. The size correction (after Kumagai and Oba) uses a static permittivity of 7.2 to 14.9 by axis. Of three sites it is on the one that is lowest at a charge of +1, by 0.03 and 0.13 eV in PBEsol. Its other charges were started only there, and on another site its levels may differ. Of the five sites that O has, only three were calculated.", "The band edges are HSE06's, by our DFT code, 6.0 eV apart. Aligned by the mean electrostatic potential, HSE06's valence-band top lies 0.81 eV below r²SCAN's, and its conduction-band bottom 0.34 eV above r²SCAN's, whose gap is 4.90 eV with the supercell's settings. Unless it is said below, a deep level stays put while those edges move, so its depth changes by that edge's shift.", "The defect's levels aren't settled, since at a charge of −1 the whole cell rearranged. Started from the same rearrangement, the perfect supercell gains nothing that matters in PBEsol, so the rearrangement is the defect's own, and reaches too far for this cell.", "The study goes on without counting those runs of the defect, so none of the numbers below is settled. As the Fermi level rises through the gap, the defect's charge goes from +1 to −1. (+1/−1) lies 4.92 eV above the valence-band top and 1.12 eV below the conduction-band bottom. It takes more than one electron at once (negative U), and there the charge 0 lies 0.13 eV higher. A missing state could only deepen the donor level.", "At a charge of +1, it has 1 B at 1.48 Å, where O had 1 B at 1.38 Å. At a charge of −1, it has 3 Ca at 2.19 to 2.33 Å and 1 B at 2.45 Å, where O had 1 B at 1.38 Å and 1 Ca at 2.28 Å, and lies 0.6 Å off the site.", "Formation energy, not settled: 0.58 eV with the Fermi level in mid-gap (−2.44 eV at the valence-band top and 1.36 eV at the conduction-band bottom), under the conditions of growth that favour the defect most, with chemical potentials, counted from the elements at 0 K, of −5.10 eV for F and −4.46 eV for O, in equilibrium with solid CaF₂ from the Materials Project, solid Ca₃(BO₃)₂ from the Materials Project, solid CaB₆ from the Materials Project and solid B₆O from the Materials Project. Under the conditions that favour it least, it costs 1.95 eV more. Where the energy is below zero, the defect would form until it had moved the Fermi level. These energies put the crystal 4 meV per atom above its competing phases of other formulas, which is within the functional's error, so it is taken as level with them, which narrows the chemical potentials' range or fixes them.", "At a charge of −1 the defect can capture a hole from the valence-band top, which frees 4.79 eV. Its luminescence isn't settled, since its levels aren't, so these numbers are only for information. The atoms then move, by 2.5 amu^½ Å in mass-weighted distance, and give 1.53 eV to phonons, so the emission peaks at 3.26 eV. Of that relaxation, 0.49 eV is the correction for the cell's size, mostly for the ions' polarisation beyond it. The motion and its forces are only those within the cell. By the forces that set off that motion, the phonons' mean energy is 92 meV, and so the Huang–Rhys factor is 17. That makes the band 0.88 eV wide at half its height in the cold, and 0.91 eV at 300 K. The two states' parabolas cross 1.7 eV up, which is the classical barrier to capture without light. Any error in HSE06's gap passes into these energies. This capture is at the level (0/−1), 4.79 eV above the valence-band top and 1.25 eV below the conduction-band bottom. That isn't among the levels above, since the state at a charge of 0 misses being stable by 0.13 eV where it comes nearest. In that state, with one unpaired electron and 50% of the atoms' spin on one B, it has 1 B at 2.07 Å and 3 Ca at 2.24 to 2.44 Å, where O had 1 B at 1.38 Å and 3 Ca at 2.28 to 2.54 Å, and lies 0.4 Å off the site.", "At a charge of −1 at least one starting structure didn't settle, or rearranged the whole cell, and is left out.", "These further numbers aren't settled. Another state at a charge of −1 isn't counted, since the whole cell rearranged. If it is counted, then by r²SCAN's own states, at +1, 0 and −1, (+1/−1) lies 1.61 eV below the conduction-band bottom."], "on_the_method": {"known_error": "This sort of defect wasn't checked systematically, but donors' levels deeper than 0.1 eV were 0.4 eV from measured ones on average, and anion vacancies' 0.6 eV; formation energies were 0.5 eV off for Schottky and Frenkel pairs, nearly all in halides, and a like calculation of neutral oxygen vacancies was 0.8 eV off."}}, "run_times": {"this_property": ["Our DFT code, r²SCAN single point (18 atoms, 48 k-points): 20 s on 4 vCPUs (Intel Xeon).", "Our DFT code, HSE06 single point with band energies (18 atoms, 24 k-points, bands at 1 k-point): 33 s on 16 vCPUs (AMD EPYC).", "Our DFT code, r²SCAN single point with band energies (18 atoms, 81 k-points, bands at 4 k-points): 35 s on 4 vCPUs (Intel Xeon).", "Our DFT code, r²SCAN DFPT Γ-point phonons, permittivity and Born charges with their ground state (18 atoms, 48 k-points, further k-points of its own for the field's response): 5 s on one H100 GPU.", "pydefect, finite-size charge corrections, 14 runs: 2 to 3 s each on 4 vCPUs, summing to 35 s.", "Its runs, timed or not, include those on the perfect crystal, and any on an element, but not those behind its hull of competing phases."]}}